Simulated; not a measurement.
{"formula": "HfFe4Sb", "space_group": "F-43m", "property": "Mössbauer parameters", "of": {"nucleus": "121Sb"}, "method": {"name": "r²SCAN", "program": "dft", "known_error": "In our tests its isomer shifts missed 16 measured ones by 0.5 mm/s on average, and its quadrupole couplings missed 83 measured ones of various elements, three of them Sb's, by 10% in the median."}, "notes": ["The parameters are for atoms at rest. Velocities are for the γ ray of 37.13 keV.", "The hyperfine field rests on the calculated magnetic order, leaves out its orbital and dipolar parts, and isn't given as a value. At Sb in Pd₂MnSb it was 15% too large (Phys. Rev. C 13, OSTI 7362589).", "The isomer shift is against InSb, from the density at the nucleus by a straight line that is fitted to the measured shifts of 16 sites. In our tests that line put InSb itself at +0.47 mm/s, and not at zero. How well it ranks similar crystals hasn't been tested.", "The values leave out spin–orbit coupling.", "The remaining notes are on the crystal's structure and ground state.", "r²SCAN puts the magnetic metals Cr, Fe and Co too low in energy beside many of their compounds, so one that has been made can seem unstable, most of all where that element is among its competing phases.", "r²SCAN can give a metal moments that are too large, or that the real one lacks, and can choose the wrong order."], "values": {"sites": {"Sb": {"isomer_shift_mm_per_s": 2.5, "quadrupole_coupling_mm_per_s": 0, "contact_hyperfine_field_T": null}}}, "structure": {"cell": {"a": 7.039}, "sites": [["Hf", "4a", 0, 0, 0], ["Fe", "16e", 0.6257, 0.6257, 0.6257], ["Sb", "4c", 0.25, 0.25, 0.25]], "relaxed_in": "r²SCAN", "starting_structure": "a calculated one from the Alexandria database"}, "ground_state": {"method": "r²SCAN", "program": "dft", "energy_above_hull_meV_per_atom": 85, "magnetic_order": "ferrimagnetic"}, "notes_on_the_results": {"notes": ["At Sb the calculation gives a contact hyperfine field of +88.4 T, counted as positive along the crystal's net spin moment.", "By Löwdin's projections, Sb's valence shell holds 1.54 s and 3.75 p electrons. These counts move charge from anions to cations, so they compare only between sites with like neighbours, and to about 0.03 electron. In a few test crystals an s electron was worth about −19 mm/s of shift, and a p electron +1."]}, "run_times": {"this_property": ["r²SCAN single point with electric field gradients (6 atoms, 17×17×17 k-mesh, spin-polarised): 47 s on 16 vCPUs (Intel Xeon).", "r²SCAN single point with electric field gradients (6 atoms, 13×13×13 k-mesh, spin-polarised): 1.8 min on 4 vCPUs (Intel Xeon).", "r²SCAN single point (6 atoms, 1,024 k-points, spin-polarised): 70 s on 4 vCPUs (Intel Xeon).", "Together these used 24 vCPU-minutes."]}}